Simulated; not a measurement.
{"formula": "Sr3Cu2Sc2O5S2", "space_group": "I4/mmm", "property": "an insulator's quasiparticle gap, with spin–orbit coupling", "method": {"name": "G₀W₀ with spin–orbit coupling, starting from the crystal as relaxed in r²SCAN", "program": "dft", "run_in": "G₀W₀ with spin–orbit coupling", "as_run": ["G₀W₀ from r²SCAN, by the DFT code, on the structure that r²SCAN relaxed in the DFT code, with the screening's full dependence on frequency and without phonons. Each band edge is then moved as spin–orbit coupling moves it in r²SCAN."], "by_quantity": ["band gap, least direct gap: G₀W₀ from r²SCAN, plus r²SCAN's shift by spin–orbit coupling"], "in_general": "One step of many-body perturbation theory corrects the band edges, usually r²SCAN's. With elements beyond Ni, each then moves as spin–orbit coupling moves it in r²SCAN. Excitons and phonons are left out. On 23 heavy-atom crystals it missed measured gaps by 0.2 eV on average and 0.9 at worst, mostly too wide. Beyond those, CsF's was 0.8 too narrow. Those tests extrapolated the basis, where this calculation takes the DFT code's correction for it, and their errors needn't hold where compact d or f levels form a band edge. The DFT code calculates the quasiparticle levels, and r²SCAN's with and without the coupling. Our own scripts extrapolate the first in k-points, apply the DFT code's correction for the incomplete basis, interpolate them onto the crystal's denser bands, and add the coupling's effect.", "caveats": ["No parameter was fitted to measurement, but r²SCAN is G₀W₀'s usual start here because it came nearest to measured gaps in tests, which may have included this crystal."]}, "notes": ["G₀W₀ from r²SCAN, by the DFT code, on the structure that r²SCAN relaxed in the DFT code, with the screening's full dependence on frequency and without phonons. Each band edge is then moved as spin–orbit coupling moves it in r²SCAN."], "caution": "Some of these results are doubtful; see the notes after them.", "values": {"band_gap_by_G₀W₀_plus_r²SCAN's_shift_by_spin–orbit_coupling_in_eV": 3.31, "least_direct_gap_by_G₀W₀_plus_r²SCAN's_shift_by_spin–orbit_coupling_in_eV": 3.31, "excess_of_the_least_direct_gap_over_the_band_gap_by_G₀W₀_plus_r²SCAN's_shift_by_spin–orbit_coupling_in_eV": 0}, "structure": {"cell": {"a": 4.068, "c": 25.936}, "sites": [["Sr", "2a", 0, 0, 0], ["Sr", "4e", 0, 0, 0.1445], ["Cu", "4d", 0, 0.5, 0.25], ["Sc", "4e", 0, 0, 0.4237], ["O", "2b", 0, 0, 0.5], ["O", "8g", 0, 0.5, 0.0864], ["S", "4e", 0, 0, 0.3009]], "relaxed_in": "r²SCAN", "starting_structure": "a measured one from the Crystallography Open Database"}, "notes_on_the_results": {"notes": ["Band gap in G₀W₀, with spin–orbit coupling: 3.31 eV, direct, at Γ. Other k-points, in another valley or along a flat band, lie so near an edge in energy that whether the gap is direct is too close to tell. Without the coupling the band gap is 3.33 eV. The steps and the error that follow are of that gap.", "In r²SCAN, G₀W₀'s two edge states lie 2.26 eV apart. With bare exact exchange in place of r²SCAN's exchange and correlation they would lie 11.8 eV apart, so screening takes back 8.5 eV. The quasiparticles' weights Z are 0.74 at the top and 0.81 at the bottom.", "Convergence: 49 k-points, with the screening and the empty bands cut off at 100 eV, give an unconverged 2.82 eV between the final edge states. Extrapolating the mesh, from 25 and 49 points, changes that by −0.01 eV. The DFT code's own correction for the incomplete basis, taken from two further runs on that finer mesh, one without it and one with it and with the program's own choice of bands and screening cutoff, changes those states' separation by +0.51 eV. An edge lies between the mesh's points, where the correction is interpolated. The numerical error is about ±0.25 eV, mostly from the basis. That error's share from the basis isn't measured for this crystal, but is taken as 40% of the correction, and at least 0.25 eV.", "The compact d levels of Cu converge very slowly with the basis in GW, so where they form a band edge, the gap rests on the DFT code's correction for that basis, and may be off by a few tenths of an eV."], "on_the_method": {"caveats": ["The compact d levels of Cu converge very slowly with the basis in GW, so where they form a band edge, the gap rests on the DFT code's correction for that basis, and may be off by a few tenths of an eV.", "An edge lies between the mesh's points, where the correction is interpolated. The numerical error is about ±0.25 eV, mostly from the basis. That error's share from the basis isn't measured for this crystal, but is taken as 40% of the correction, and at least 0.25 eV."], "uncertainty_of_the_calculation": {"band gap": "0.25 eV"}}}, "run_times": {"this_calculation": ["G₀W₀@r²SCAN quasiparticle energies with their ground state (14 atoms, 25 k-points, 553 bands, 100 eV screening cutoff): 18 s on 4 vCPUs (AMD EPYC).", "G₀W₀@r²SCAN quasiparticle energies with their ground state (14 atoms, 49 k-points, 553 bands, 100 eV screening cutoff): 35 s on 16 vCPUs (Intel Xeon).", "G₀W₀@r²SCAN quasiparticle energies without the basis correction, with their ground state (14 atoms, 49 k-points, 553 bands, 100 eV screening cutoff): 2.0 min on 4 vCPUs (Intel Xeon).", "G₀W₀@r²SCAN quasiparticle energies with the basis correction, with their ground state (14 atoms, 49 k-points, 372 bands, 100 eV screening cutoff): 1.7 min on 4 vCPUs (Intel Xeon).", "r²SCAN single point with band energies (14 atoms, 49 k-points, bands at 14 k-points): 10 s on 4 vCPUs (Intel Xeon).", "r²SCAN+SOC single point with band energies (14 atoms, 49 k-points, with a search for the band edges over many further k-points): 30 s on 16 vCPUs (Intel Xeon).", "Together these used 34 vCPU-minutes."]}}